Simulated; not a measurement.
{"formula": "K2Li4SbAs", "space_group": "Pmm2", "property": "orbital make-up of the electronic states", "method": {"name": "r²SCAN, with Löwdin's projections of the states", "program": "our DFT code", "known_error": "In our tests on 61 crystals, our DFT code and VASP agreed within 0.05 eV on a centre and 1 point on a share nine times in ten, but another choice of orbitals often changes a share by 10 to 60% of itself, and typically moves a centre by 0.1 eV, or by 0.3 for an early metal's d and 0.7 for a metal's p."}, "notes": ["Our DFT code projects the states on free atoms' orbitals, made orthogonal by Löwdin's method, and our own script averages over energy, so counts and shares are approximate.", "A shell's centre is the mean energy of the middle 80% of its filled states, over all its element's atoms, and its marks are the means around their 10% and 90% points. Its count includes its share of the bonds, so a formally empty shell has one too.", "Energies are from the valence-band top, and states are counted down to −17 eV. A shell may have gaps between its marks, so its centre is a mean and needn't be a level. Weight in a distant band can pull a mark far out, and the centre too.", "The shares of the highest filled and the lowest empty state are means over any states that are degenerate with them. Those within 0.3 eV can differ, since a flatter band nearby can outweigh that state.", "These states are calculated without spin–orbit coupling, which would split Sb 5p."], "caution": "Some of these results are doubtful; see the notes after them.", "values": {"filled_shells": {"K 3p": {"electrons_per_atom": 6.0, "centre_eV": -14.93, "lower_mark_eV": -15.0, "upper_mark_eV": -14.9}, "Sb 5s": {"electrons_per_atom": 1.7, "centre_eV": -8.23, "lower_mark_eV": -8.4, "upper_mark_eV": -7.5}, "Sb 5p": {"electrons_per_atom": 4.9, "centre_eV": -1.3, "lower_mark_eV": -2.3, "upper_mark_eV": -0.6}, "As 4s": {"electrons_per_atom": 1.7, "centre_eV": -9.48, "lower_mark_eV": -9.6, "upper_mark_eV": -9.0}, "As 4p": {"electrons_per_atom": 4.9, "centre_eV": -1.35, "lower_mark_eV": -2.3, "upper_mark_eV": -0.7}}, "shares_within_0.3_eV_of_the_valence_band_top_percent": {"Sb 5p": 68, "As 4p": 26, "the rest": 5}, "shares_within_0.3_eV_of_the_conduction_band_bottom_percent": {"Sb 5s": 11, "As 4s": 11, "Sb 5p": 4, "As 4p": 3, "the rest": 70}, "shares_of_the_highest_filled_state_percent": {"Sb 5p": 69, "As 4p": 29, "the rest": 3}, "shares_of_the_lowest_empty_state_percent": {"Sb 5s": 14, "As 4s": 14, "Sb 5p": 1, "the rest": 71}}, "structure": {"cell": {"a": 4.606, "b": 6.882, "c": 6.422}, "sites": [["K", "1a", 0, 0, 0], ["K", "1d", 0.5, 0.5, 0.2056], ["Li", "2g", 0, 0.1866, 0.4901], ["Li", "2h", 0.5, 0.2915, 0.6853], ["Sb", "1b", 0, 0.5, 0.7661], ["As", "1c", 0.5, 0, 0.4295]], "relaxed_in": "r²SCAN", "starting_structure": "a calculated one from the Open Quantum Materials Database"}, "ground_state": {"method": "r²SCAN", "program": "our DFT code", "energy_above_hull_meV_per_atom": 24, "magnetic_order": "none"}, "notes_on_the_results": {"notes": ["The highest energy at which K 3p holds most of the states is −14.84 eV, and the next band begins 5.25 eV above that.", "The rest of the states lies in shells that aren't named, such as most elements' outer s, or in no orbital, as between the atoms. At the conduction-band bottom it is so large that the named shells are a poor description. Most metals' empty p shells aren't projected on, so their neighbours' counts and shares take in part of that weight.", "The remaining notes are on the crystal's structure and ground state.", "Without spin–orbit coupling, a narrow gap in r²SCAN of a compound of Sb, Te, Hg or Tl can be too wide as well as too narrow."]}, "run_times": {"this_property": ["Our DFT code, r²SCAN single point with density of states (8 atoms, 96 k-points, 864-point k-mesh for the density of states): 26 s on 16 vCPUs (AMD EPYC)."]}}